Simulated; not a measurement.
{"subject": "3C-SiC with In on 1.56% of the Si sites (7.6×10²⁰ cm⁻³)", "series": ["Dopants on 1.56% of the Si sites of 3C-SiC (7.6×10²⁰ cm⁻³)", "In on Si in 3C-SiC"], "host": {"name": "3C-SiC", "space_group": "F-43m", "conventional_vectors_ang": {"a": [4.357, 0.0, 0.0], "b": [0.0, 0.0, 4.357], "c": [0.0, -4.357, 0.0]}, "about": "Its lattice was relaxed beforehand in our DFT code, with r²SCAN.", "conduction_edge_at": "X", "valence_edge_at": "Γ"}, "cell": {"about": "One neutral dopant in a periodic cell with the undoped lattice, so the dopants form an ordered array, all of them substitutional, with no pairs, clusters or compensating defects. It doesn't show whether so much can be dissolved, or how much of it would be active in a real sample. In particular, one neutral dopant can't form a negative DX centre by taking another's electron.", "formula": "Si63C64In", "nearest_dopants_apart_ang": 12.3, "vectors_ang": [[0.0, 8.713, 8.713], [8.713, 0.0, 8.713], [8.713, 8.713, 0.0]]}, "structure": {"method": "r²SCAN in VASP 6.6.1 (our patched build), on a k-mesh of 3×3×3, through Γ, with our own optimiser. PBEsol first relaxed 6 starts with no symmetry in a cell of 64 atoms: the dopant on its site, with its neighbours moved out or in, with a bond broken in either of two ways, and shaken. r²SCAN then relaxed the lowest few there, each with the symmetry that it nearly had, and the best once more with no symmetry and a bond stretched. The lowest, and up to three others that might be lower at this concentration, were then relaxed in this cell. A form with less symmetry is taken only if it's lower by about 0.03 eV. In r²SCAN, a dopant whose valence differs from the replaced atom's began with a moment, and unless one is given lost it, or was lower without it. A hybrid's own relaxation, which wasn't run, might trap a carrier that this leaves free.", "site": "Si site, beside 4 C", "point_group": "-43m", "keeps_the_site's_symmetry": true, "dopant's_move_ang": 0.0, "bonds_ang": ["C 2.124", "C 2.124", "C 2.124", "C 2.124"], "moment_bohr_magnetons": 0.88, "the_replaced_atom's_bonds_ang": ["C 1.887", "C 1.887", "C 1.887", "C 1.887"], "atoms_near_the_dopant_ang": ["In 0.000 0.000 0.000", "C 1.226 -1.226 -1.226", "C 1.226 1.226 1.226", "C -1.226 -1.226 1.226", "C -1.226 1.226 -1.226", "Si 2.202 2.202 0.010", "Si -2.203 -2.203 0.010", "Si 2.202 0.010 2.202", "Si -0.010 -2.203 2.202", "Si -2.203 0.010 -2.203", "Si -0.010 2.202 -2.203", "Si 0.010 2.202 2.202", "Si -2.203 -0.010 2.202", "Si -2.203 2.202 -0.010", "Si 0.010 -2.203 -2.203", "Si 2.202 -0.010 -2.203", "Si 2.202 -2.203 -0.010", "C 3.268 1.089 -1.089", "C -1.089 -3.268 -1.089", "C 3.267 -1.089 1.089", "C 1.089 -3.268 1.089", "C -1.089 -1.089 -3.268", "C 1.089 1.089 -3.268", "C 1.089 -1.089 3.268", "C 1.089 3.268 -1.089", "C -3.268 -1.089 -1.089", "C -1.089 1.089 3.268", "C -1.089 3.268 1.089", "C -3.268 1.089 1.089"]}, "lattice_strain": {"method": "r²SCAN in VASP 6.6.1 (our patched build): the doped cell's stress, less the undoped cell's and corrected for the plane waves' cutoff and the forces left on its atoms, over the host's stiffness. This is the strain that would free the cell, to first order, averaged over the dopant's orientations. It includes the free carriers' own effect. The bands below are at the undoped lattice, and the gap's further change is the undoped host's under this strain, in r²SCAN.", "known_error": "Against measured lattices, for 17 dopants in Si, Ge, diamond, GaAs, GaSb and two oxides, the median error in the strain over the dopants' density was 0.25 Å³, or 9%, with every sign right, which passed our check. In those oxides, Nb's in SrTiO₃ was 1% too large, and Sn's in In₂O₃ 37% too small. It has no layered host.", "mean_linear_strain_percent": 0.264, "linear_strain_over_the_dopants'_density_ang3": 3.49, "gap's_further_change_eV": 0.005}, "bands": {"method": "Each method is a self-consistent run in VASP 6.6.1 (our patched build) on the structure above, with a Gaussian smearing of 0.08 eV and no spin–orbit coupling. Our own script unfolds its orbitals by projecting them on the host's Bloch states. A doped cell's band edge is where most of the weight of the host's edge state has gone, so the dopant's own states may lie in the gap beyond it. Where the dopant splits degenerate states, an edge or valley is the mean of those that fold onto one k-point of the cell. Changes are from the same cell with no dopant, and an edge's own shift is against the mean potential at the cores of the host's atoms beyond the dopant's neighbours. A share on an atom is that of the weight within all the atoms' spheres. Carriers count as free where over half of their orbital (or 35%, if that gives a whole number of them) lies on the host's few states nearest the edge, or nearly all on its nearest dozen, and the edge itself holds some. Two filled orbitals that share one such state evenly count as one. The plane waves reach 430 eV, with the PAW files C_GW, In_d_GW and Si_GW. Levels are from the doped cell's valence edge, and their ranges are over the k-points that were run. The dopant's own are the states with over a quarter of their weight on it, within the energies that were looked at. For these levels, an edge that isn't well defined is taken as the undoped cell's, aligned by the potential at the cores, or, in a cell with no free carriers or partly filled band, as its lowest empty level, if that is higher.", "known_error": "Which of a dopant's carriers are bound, and its own levels, weren't checked against measurements, and one dopant in a cell can't be a mixture of charge states. Mo on 6.25% of In₂O₃'s In sites has no free electrons here in HSE06, though measured Mo-doped films have 2 to 5×10²⁰ cm⁻³. In our tests on F in ZnO and Al in Si, a cutoff of 620 eV with finer grids moved the meta-GGAs' change of gap, Fermi level and mass by at most 1%. For Al in 54 atoms of Si, a finer k-mesh moved HSE06's by 3%, 1% and under 1%. The array's shape matters. For 147 dopants in two shapes of cell, scaled to one concentration, r²SCAN's change of gap differed by a median of 0.012 eV (28% of it), and for one in ten by over 0.04 eV, or more than its own size.", "r²SCAN, a meta-GGA": {"k_mesh": "6×6×6, through Γ", "spin": "It was started with a moment, and the array's moments are all parallel. An edge's level is the two spins' mean.", "outcome": "The dopant mixes so strongly with the host's valence band that its holes are neither clearly free nor clearly bound, so they are given no number, Fermi level or mass.", "moment_bohr_magnetons": {"cell": 0.87, "in_the_dopant's_sphere": 0.05, "in_its_neighbours'": 0.22}, "undoped_gap_eV": 1.72, "conduction_edge": {"shift_eV": 0.054, "weight_kept_percent": 98, "on_the_dopant_percent": 1.5, "minority_spin_over_majority_eV": 0.003}, "valence_edge": {"note": "It isn't well defined, since the dopant spreads its weight over levels that lie well apart.", "split_in_the_minority_spin_between": [{"shift_eV": -0.169, "weight_percent": 53}, {"shift_eV": 0.253, "weight_percent": 44}]}, "impurity_bands_in_the_gap": [{"spin": "majority", "mean_eV": 0.05, "range_eV": [-0.02, 0.13], "filled_percent": 95, "on_the_dopant_percent": 9, "on_its_neighbours_percent": 23, "can_hold_electrons": 1}, {"spin": "minority", "mean_eV": 0.15, "range_eV": [0.03, 0.25], "filled_percent": 54, "on_the_dopant_percent": 12, "on_its_neighbours_percent": 28, "can_hold_electrons": 2}], "energies_looked_at_eV": [-1.1, 5.3]}, "TASK, a meta-GGA made for band gaps": {"k_mesh": "6×6×6, through Γ", "spin": "It was started with a moment, and the array's moments are all parallel. An edge's level is the two spins' mean.", "outcome": "The dopant mixes so strongly with the host's valence band that its holes are neither clearly free nor clearly bound, so they are given no number, Fermi level or mass.", "moment_bohr_magnetons": {"cell": 0.88, "in_the_dopant's_sphere": 0.06, "in_its_neighbours'": 0.23}, "undoped_gap_eV": 1.99, "conduction_edge": {"shift_eV": 0.058, "weight_kept_percent": 98, "on_the_dopant_percent": 1.5, "minority_spin_over_majority_eV": 0.001}, "valence_edge": {"note": "It isn't well defined, since the dopant spreads its weight over levels that lie well apart.", "split_in_the_minority_spin_between": [{"shift_eV": -0.181, "weight_percent": 51}, {"shift_eV": 0.261, "weight_percent": 46}]}, "impurity_bands_in_the_gap": [{"spin": "majority", "mean_eV": 0.05, "range_eV": [-0.03, 0.13], "filled_percent": 95, "on_the_dopant_percent": 9, "on_its_neighbours_percent": 23, "can_hold_electrons": 1}, {"spin": "minority", "mean_eV": 0.16, "range_eV": [0.02, 0.26], "filled_percent": 54, "on_the_dopant_percent": 12, "on_its_neighbours_percent": 28, "can_hold_electrons": 2}], "energies_looked_at_eV": [-1.0, 5.5]}, "LAK, a meta-GGA made for gaps and bonding": {"k_mesh": "6×6×6, through Γ", "spin": "It was started with a moment, and the array's moments are all parallel. An edge's level is the two spins' mean.", "outcome": "The dopant mixes so strongly with the host's valence band that its holes are neither clearly free nor clearly bound, so they are given no number, Fermi level or mass.", "moment_bohr_magnetons": {"cell": 0.95, "in_the_dopant's_sphere": 0.08, "in_its_neighbours'": 0.26}, "undoped_gap_eV": 2.134, "conduction_edge": {"shift_eV": 0.046, "weight_kept_percent": 98, "on_the_dopant_percent": 1.5, "minority_spin_over_majority_eV": -0.001}, "valence_edge": {"note": "It isn't well defined, since the dopant spreads its weight over levels that lie well apart.", "split_in_the_minority_spin_between": [{"shift_eV": -0.158, "weight_percent": 58}, {"shift_eV": 0.298, "weight_percent": 40}]}, "impurity_bands_in_the_gap": [{"spin": "majority", "mean_eV": 0.07, "range_eV": [0.0, 0.14], "filled_percent": 98, "on_the_dopant_percent": 10, "on_its_neighbours_percent": 25, "can_hold_electrons": 1}, {"spin": "minority", "mean_eV": 0.2, "range_eV": [0.09, 0.3], "filled_percent": 52, "on_the_dopant_percent": 13, "on_its_neighbours_percent": 30, "can_hold_electrons": 2}], "energies_looked_at_eV": [-1.3, 5.7]}, "no_result": {"HSE06": "It wasn't run in this cell."}}, "run_times": ["PBEsol relaxation of a doped cell in VASP, 6 runs (64 atoms): 207 to 345 s each on 8 vCPUs (AMD EPYC, Intel Xeon).", "r²SCAN relaxation of a doped cell in VASP (64 atoms): 795 s on 16 vCPUs (AMD EPYC).", "r²SCAN relaxation of a doped cell in VASP, 4 runs (64 to 128 atoms): 732 to 2,725 s each on 32 vCPUs (AMD EPYC).", "r²SCAN bands of the doped cell in VASP, 2 runs (128 atoms): 1,490 to 3,769 s each on 32 vCPUs (AMD EPYC).", "r²SCAN stress of the doped cell in VASP (128 atoms): 5,882 s on 32 vCPUs (AMD EPYC).", "r²SCAN stress of the undoped cell in VASP (128 atoms): 2,043 s on 32 vCPUs (AMD EPYC).", "r²SCAN bands of the undoped cell in VASP (128 atoms): 2,183 s on 32 vCPUs (AMD EPYC).", "r²SCAN bands of the undoped cell with carriers in a uniform background in VASP (128 atoms): 1,923 s on 32 vCPUs (AMD EPYC).", "TASK bands of the doped cell in VASP (128 atoms): 4,182 s on 32 vCPUs (AMD EPYC).", "TASK bands of the undoped cell in VASP (128 atoms): 1,496 s on 32 vCPUs (Intel Xeon).", "TASK bands of the undoped cell with carriers in a uniform background in VASP (128 atoms): 1,910 s on 32 vCPUs (AMD EPYC).", "LAK bands of the doped cell in VASP (128 atoms): 3,357 s on 32 vCPUs (Intel Xeon).", "LAK bands of the undoped cell in VASP (128 atoms): 1,258 s on 32 vCPUs (AMD EPYC)."]}